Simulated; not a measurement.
{"formula": "W5Mo", "space_group": "Cmmm", "property": "Bader charges", "method": {"name": "r²SCAN, with Bader's analysis of the density", "program": "our DFT code", "known_error": "In our tests on over 100 crystals, our DFT code's and VASP's mean charges of an element differed by 0.01 e in the median, and by about 0.3 e at most, in perchlorates, where our DFT code's match a calculation with all the electrons."}, "notes": ["A Bader charge is not an oxidation state: in a salt it's usually smaller, and in an alloy it also counts how the atoms share the space.", "Our own script averages the atoms' charges, and gives any maximum of the density on a bond between two like atoms of a non-metal or metalloid to those atoms.", "Electrons between the atoms, as in an electride, count as an atom's unless the density has a maximum there.", "The values leave out spin–orbit coupling."], "structure": {"cell": {"a": 3.166, "b": 13.433, "c": 4.478}, "sites": [["W", "2a", 0, 0, 0], ["W", "4i", 0, 0.3335, 0], ["W", "4j", 0, 0.1666, 0.5], ["Mo", "2c", 0.5, 0, 0.5]], "relaxed_in": "r²SCAN", "starting_structure": "a calculated one from the Alexandria database"}, "values": {"mean_charges_e": {"W": -0.03, "Mo": 0.13}, "mean_basin_volumes_Å3": {"W": 16.1, "Mo": 14.8}}, "ground_state": {"method": "r²SCAN", "program": "our DFT code", "energy_above_hull_meV_per_atom": 8, "magnetic_order": "none"}, "run_times": {"this_property": ["Our DFT code, r²SCAN single point with Bader charges (6 atoms, 972 k-points): 40 s on 4 vCPUs (AMD EPYC)."]}}